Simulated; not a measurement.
{"formula": "Mn2Ga2Ge", "space_group": "C2/m", "property": "surface energy and work function", "of": {"face": "(2 0 1)", "termination": "Ga, with Mn at 0.29 Å beneath it as cut"}, "method": {"name": "r²SCAN on a slab", "program": "dft", "known_error": "In our r²SCAN tests on four faces of Fe and Ni, work functions were 0.25 to 1.0 eV too low, and Fe's mean surface energy matched measurement; other magnets' are untested."}, "notes": ["The slab was started in the crystal's magnetic order, and no other was tried at the face.", "The surface stress is rough: in our test on one face of a metal, it went from 0.8 to 1.9 N/m with the mesh and the thickness.", "The moments are sizes, for each element's outermost atoms, however deep those lie. Each is within a sphere whose radius is about 0.4 of its atom's shortest bond, so a change in that bond at the face changes the value by that alone.", "The cut breaks 15.1 Mn–Ga (2.56 to 2.74 Å), 7.6 Mn–Ge (2.60 Å), 7.6 Mn–Mn (2.67 Å) and 3.8 Ga–Ga (2.84 Å) bonds per nm², besides 15.1 Ga–Ge (2.99 Å) contacts, for the two new faces together.", "The slab is bare and stoichiometric. A learned potential (PET-OMat) chose its cut and starting positions, from which r²SCAN relaxed it. A reconstruction may have been missed, and no other thickness was tried.", "The remaining notes are on the crystal's structure and ground state.", "r²SCAN can give a metal moments that are too large, or that the real one lacks, and can choose the wrong order.", "r²SCAN's large moments on Mn made several metals' volumes over 5% too large in our tests."], "caution": "The crystal's structure or ground state is in some doubt; see the notes after the results.", "values": {"surface_energy_J_per_m2": 1.02, "work_function_eV": 4.34, "tensile_surface_stress_averaged_over_directions_N_per_m": 0.4, "outer_atoms_move_out_from_slab_middle_A": {"Ga": -0.22}, "moment_within_spheres_of_topmost_atoms_μB": {"Mn": 3.6}, "their_moment_within_spheres_in_the_crystal_μB": {"Mn": 3.06}}, "structure": {"cell": {"a": 7.674, "b": 4.015, "c": 5.104, "beta": 93.61}, "sites": [["Mn", "4i", 0.3342, 0, 0.1249], ["Ga", "4i", 0.3397, 0, 0.624], ["Ge", "2a", 0, 0, 0]], "relaxed_in": "r²SCAN", "starting_structure": "a calculated one from the Alexandria database", "slab": {"atoms": 20, "thickness_A": 11.9, "surface_cell": {"a": 4.02, "b": 6.88, "gamma": 107.0}}}, "ground_state": {"method": "r²SCAN", "program": "dft", "energy_above_hull_meV_per_atom": 97, "magnetic_order": "antiferromagnetic"}, "notes_on_the_results": {"notes": ["The remaining notes are on the crystal's structure and ground state.", "The crystal's relaxation began in space group P-3m1 with 5 atoms in the primitive cell, and didn't keep that symmetry.", "Against the structure on which the magnetic orders were first compared, the lowest one's relaxation strains the crystal by up to 7.8% and shifts atoms by up to 0.06 Å."]}, "run_times": {"this_property": ["The learned potential PET-OMat, first guess at the structure, which DFT may not use (10 atoms): 14 s on 4 vCPUs (AMD EPYC).", "The learned potential PET-OMat, screening and relaxations of candidate slabs, 3 runs (at most 96 atoms): from 50 s (1 face) to 4.0 min (13 faces) on 16 vCPUs (AMD EPYC), summing to 6.5 min.", "r²SCAN relaxation in a fixed cell, 4 runs (spin-polarised, cell with vacuum): from 70 s (30 atoms, 36 k-points, 6 steps) to 12 min (60 atoms, 25 k-points, 12 steps) on 16 vCPUs (AMD EPYC), summing to 16 min.", "r²SCAN single point, 7 runs (spin-polarised): from 43 s (10 atoms, 1,232 k-points) to 7.0 min (60 atoms, 56 k-points, cell with vacuum) on 16 vCPUs (AMD EPYC), summing to 16 min.", "Together these used 10 vCPU-hours.", "These runs were for 4 cuts of its faces together."]}}